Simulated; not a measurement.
{"series": "Capture at the levels of Al_Hf–Si_Hf in Hf₀.₅Zr₀.₅O₂ in hafnia's polar orthorhombic form, with Hf and Zr in alternate (001) planes", "what_changes": "the charge", "about": "These values are gathered from the members' own records, and the series may have further members that aren't given here. A pair of members is compared in the methods that have both. The methods disagree on it if two put it in opposite orders, each by more than any stated margin, and it's otherwise too close to tell if one is within that margin. Signs are counted likewise. A percentage is null where the mean size is within the margin. Agreement between methods doesn't show that they're right.", "quantities": [{"quantity": "the level above the valence band, in eV", "methods_and_checks": ["DFT, in supercells of 120 to 224 sites, with the screened hybrid HSE06, r²SCAN with 1/ε∞ of exact exchange (DD-r²SCAN), the middle-range hybrid HISS and plain r²SCAN. Each has its own band edges and its own curves, along the line between the two charges' minima. A small v is a vacancy. HSE06's levels passed their lab check, missing 55 measured ones, mostly in Si, Ge and GaN, by 0.13 eV on average (10% of the gap), while HISS's and r²SCAN's failed it. HSE06's differences within a host missed by 0.14 eV, nearly their own mean size, its only three in oxides were about 0.4 eV too shallow, and no gate oxide or silicon nitride was checked."], "members": [{"member": "(+2/+1)", "note": "Its own record has further notes. The search for starts, in HSE06 or r²SCAN, met a state well under its own lowest Al_Hf–Si_Hf(+2), at this charge or another, in which the host had rearranged further or another defect had formed. That state wasn't taken as a start. The search for starts, in HSE06 or r²SCAN, met a state well under its own lowest Al_Hf–Si_Hf(+1), at this charge or another, in which the host had rearranged further or another defect had formed. That state wasn't taken as a start.", "HSE06": 0.67, "DD-r²SCAN": 1.04, "HISS": 1.15, "r²SCAN": 0.06}, {"member": "(-1/-2)", "note": "-2 is never the stable charge. Its own record has further notes. It's outside the gap in r²SCAN.", "HSE06": 5.45, "DD-r²SCAN": 5.79, "HISS": 6.03, "r²SCAN": 4.61}, {"member": "(-2/-3)", "note": "-2 is never the stable charge. Its own record has further notes.", "HSE06": 4.77, "DD-r²SCAN": 5.27, "HISS": 5.56, "r²SCAN": 4.08}], "agreement": {"margin": 0.03, "all methods": {"on_each_member's_sign": {"disagree": 0}, "on_each_pair's_order": {"disagree": 0}}, "DD-r²SCAN against HSE06": {"on_each_member's_sign": {"disagree": 0}, "on_each_pair's_order": {"disagree": 0}, "mean_difference": 0.403, "mean_absolute_difference_as_percent_of_the_mean_size": 11.1, "mean_absolute_difference_in_changes_between_members_as_percent_of_their_mean_size": 3.3}, "HISS against HSE06": {"on_each_member's_sign": {"disagree": 0}, "on_each_pair's_order": {"disagree": 0}, "mean_difference": 0.617, "mean_absolute_difference_as_percent_of_the_mean_size": 17.0, "mean_absolute_difference_in_changes_between_members_as_percent_of_their_mean_size": 6.5}, "r²SCAN against HSE06": {"on_each_member's_sign": {"disagree": 0}, "on_each_pair's_order": {"disagree": 0}, "mean_difference": -0.713, "mean_absolute_difference_as_percent_of_the_mean_size": 19.7, "mean_absolute_difference_in_changes_between_members_as_percent_of_their_mean_size": 4.8}}}, {"quantity": "the mean of the two charges' relaxation energies, in eV", "methods_and_checks": ["DFT, in supercells of 120 to 224 sites, with the screened hybrid HSE06, r²SCAN with 1/ε∞ of exact exchange (DD-r²SCAN), the middle-range hybrid HISS and plain r²SCAN. Each has its own band edges and its own curves, along the line between the two charges' minima. A small v is a vacancy. These missed their lab check: 20 in HSE06, mostly in GaN, were too large by 0.17 eV on average (53% of their mean), as an offset and not a factor, though changes within a host were good to 28%."], "members": [{"member": "(+2/+1)", "note": "Its own record has further notes. HSE06's, DD-r²SCAN's and r²SCAN's rest on an extended curve.", "HSE06": 1.41, "DD-r²SCAN": 1.48, "HISS": 1.6, "r²SCAN": 1.03}, {"member": "(-1/-2)", "note": "-2 is never the stable charge. Its own record has further notes. HSE06's, DD-r²SCAN's, HISS's and r²SCAN's rest on an extended curve.", "HSE06": 0.9, "DD-r²SCAN": 0.94, "HISS": 1.04}, {"member": "(-2/-3)", "note": "-2 is never the stable charge. Its own record has further notes.", "HSE06": 1.74, "DD-r²SCAN": 1.83, "HISS": 1.94, "r²SCAN": 1.57}]}, {"quantity": "the classical barrier to capturing an electron, in eV, where the level is in the gap and the curves give one under 2.5", "methods_and_checks": ["DFT, in supercells of 120 to 224 sites, with the screened hybrid HSE06, r²SCAN with 1/ε∞ of exact exchange (DD-r²SCAN), the middle-range hybrid HISS and plain r²SCAN. Each has its own band edges and its own curves, along the line between the two charges' minima. A small v is a vacancy. These missed their lab check: half of 16 in HSE06 were 0.12 to 2.3 eV where the measured activation energy is under 0.09, so a high one doesn't show that the real capture is slow."], "members": [{"member": "(+2/+1)", "note": "Its own record has further notes. HSE06's rests on an extended curve."}, {"member": "(-1/-2)", "note": "-2 is never the stable charge. Its own record has further notes. HSE06's and DD-r²SCAN's rest on an extended curve.", "DD-r²SCAN": 0.04, "HISS": 0.08}, {"member": "(-2/-3)", "note": "-2 is never the stable charge. Its own record has further notes."}]}, {"quantity": "the classical barrier to capturing a hole, in eV, where the level is in the gap and the curves give one under 2.5", "methods_and_checks": ["DFT, in supercells of 120 to 224 sites, with the screened hybrid HSE06, r²SCAN with 1/ε∞ of exact exchange (DD-r²SCAN), the middle-range hybrid HISS and plain r²SCAN. Each has its own band edges and its own curves, along the line between the two charges' minima. A small v is a vacancy. These missed their lab check: half of 16 in HSE06 were 0.12 to 2.3 eV where the measured activation energy is under 0.09, so a high one doesn't show that the real capture is slow."], "members": [{"member": "(+2/+1)", "note": "Its own record has further notes. HSE06's, DD-r²SCAN's, HISS's and r²SCAN's rest on an extended curve.", "HSE06": 0.08, "DD-r²SCAN": 0.02, "HISS": 0.04}, {"member": "(-1/-2)", "note": "-2 is never the stable charge. Its own record has further notes. HSE06's is over 2.5."}, {"member": "(-2/-3)", "note": "-2 is never the stable charge. Its own record has further notes."}]}]}